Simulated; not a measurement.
{"material": "ScNi₂Ga on InAlAs₂(001)", "family": "metallic compounds on III–V and II–VI semiconductors", "design": {"semiconductor": "InAlAs2", "face": "(001)", "contact": "ScNi2Ga"}, "name": "ScNi₂Ga on InAlAs₂(001)", "semiconductor": "InAlAs2", "semiconductor_face": "(001)", "contact": "ScNi2Ga", "contact_structure": "relaxed from COD 1523490", "contact_space_group": "Fm-3m", "spin": "none, so any magnetic order is left out", "terminating_element": null, "segregated_element": null, "method": "Periodic cells of alternating semiconductor and contact, each with two interfaces and its own orientation of the contact, which takes the strain. The learned potential PET-MAD chose each cell's endings and arrangement. Our DFT code then relaxed all but the semiconductor's middle in r²SCAN (PAW, 480 eV). A barrier joins r²SCAN's Fermi level to the bulk's HSE06 band edges through the electrostatic potential in that middle, with spin–orbit coupling in the valence edge. It and the interface energy are means of the cell's two interfaces. The interface energy is against the bulk semiconductor and the strained contact, whose strain energy is the learned potential's, at the chemical potentials given, which are in the middle of any range that is left free, and against the pure element for any added atoms. That with no reservoir has each cell at the potentials that favour it least, of those that the two crystals allow with the difference between the two mixed elements held as given. A relaxation has settled once its forces are under 0.12 eV/Å and the next step promises under 0.03 eV, or once they are under 0.35 eV/Å and two steps have gained under 0.03 eV.", "check_against_measurements": {"summary": "This method failed its comparison with measurements on such contacts. Against 47 published barriers of cleanly laid contacts on III–V crystals, nearly all pure metals and two on an antimony-covered face, it was 0.30 eV off (root mean square), and 0.19 eV too low on average. The difference between two contacts on one crystal was 0.22 eV off, which is worse than the 0.17 eV of predicting none, though the difference between two semiconductors under one metal did beat that. These compounds, the ordered alloys and interface energies are unchecked. So these values are this method's, and aren't known to be a real contact's.", "properties": {}}, "notes": ["arsenic's chemical potential is against its layers as r²SCAN relaxed them, which lie much further apart than in grey arsenic", "every interface is clean and at 0 K; the search lets the outer 3 to 4 Å of each crystal mix, which for a reactive metal can take up most or all of the contact, as that may be only 11 Å thick", "the search is short and can miss the lowest arrangement, and the barriers have no image lowering or band bending", "the k-mesh is shifted to leave out the zone's centre, so states at a band's very edge aren't sampled; a negative barrier means that the Fermi level lies in the band, and its size is rough", "VASP supplied the band edges' small steps from the k-mesh to the true extrema, and the spin–orbit shift", "the two mixed elements' chemical potentials differ as the energies of formation of InAs and AlAs do, or as nearly as the contact allows", "InAlAs₂ is an ordered crystal, which stands for the alloy with equal parts"], "caution": "Some of these results are doubtful; see the notes after them.", "electron_barrier_eV": 0.45, "hole_barrier_eV": 0.91, "hse06_band_gap_eV": 1.36, "interface_energy_J_per_m2": 0.02, "interface_energy_with_no_reservoir_J_per_m2": 1.1, "values_are": "means over the cells", "cells_without_a_result": 0, "barrier_standard_error_eV": 0.12, "barrier_standard_error_is": "from these cells' scatter", "chemical_potentials_against_the_elements_eV": {"In": -0.37, "Al": -0.85, "As": -0.37, "Sc": -0.76, "Ni": -0.38, "Ga": -0.76}, "cells": [{"contact_face": "(100)", "contact_strains_percent": [-1.8, -1.8], "area_angstrom2": 69.1, "formula": "Al16As36Ga18In16Ni32Sc22", "electron_barrier_eV": 0.57, "hole_barrier_eV": 0.79, "interface_energy_J_per_m2": 0.0, "rough_electron_barriers_at_the_semiconductors_upper_and_lower_faces_from_the_field_in_its_middle_eV": [0.49, 0.65], "k_mesh": [4, 4, 1], "largest_force_eV_per_angstrom": 0.054, "relaxation_settled": true, "thickest_mixed_layer_angstrom": 3.6, "contact_atoms": 72, "contact_atoms_over_3.6_angstrom_from_the_semiconductors": 46, "structure_from_the_learned_potential": {"lattice_angstrom": [[8.311, 0.0, 0.0], [0.0, 8.311, 0.0], [-1.392, 4.307, 39.881]], "species": ["Sc", "Sc", "Sc", "Ga", "Ga", "Sc", "Ga", "Ga", "Ni", "Ni", "Ni", "Ni", "Ni", "Ni", "Ni", "Ni", "Ga", "As", "As", "Ga", "Sc", "Sc", "Sc", "Sc", "As", "As", "Sc", "In", "Sc", "In", "In", "As", "As", "As", "As", "In", "Al", "Al", "Al", "Al", "As", "As", "As", "As", "In", "In", "In", "In", "As", "As", "As", "As", "Al", "Al", "Al", "Al", "As", "As", "As", "As", "In", "In", "In", "In", "As", "As", "As", "As", "Al", "Al", "Al", "Al", "As", "As", "As", "As", "In", "In", "In", "In", "As", "As", "As", "As", "Al", "Al", "Al", "Al", "As", "As", "As", "As", "Sc", "Sc", "Sc", "Sc", "Ga", "Ga", "Ga", "Ga", "Ni", "Ni", "Ni", "Ni", "Ni", "Ni", "Ni", "Ni", "Ga", "Ga", "Ga", "Ga", "Sc", "Sc", "Sc", "Sc", "Ni", "Ni", "Ni", "Ni", "Ni", "Ni", "Ni", "Ni", "Ga", "Ga", "Ga", "Ga", "Sc", "Sc", "Sc", "Sc", "Ni", "Ni", "Ni", "Ni", "Ni", "Ni", "Ni", "Ni"], "cartesian_positions_angstrom": [[0.452, -0.195, -16.838], [0.413, 4.001, -16.844], [4.534, 3.986, -16.847], [2.501, 1.916, -16.804], [6.633, 1.896, -16.776], [4.565, -0.154, -16.804], [2.496, 6.072, -16.735], [6.64, 6.046, -16.797], [0.454, 1.889, -15.382], [2.464, 3.968, -15.183], [6.679, -0.255, -15.338], [2.506, -0.093, -15.169], [4.576, 6.115, -15.208], [6.594, 3.981, -15.336], [0.385, 6.072, -15.188], [4.459, 1.92, -15.168], [0.355, 3.957, -14.046], [0.426, -0.14, -13.9], [4.545, 4.032, -13.968], [4.583, -0.156, -13.893], [2.409, 1.946, -13.392], [2.455, 6.117, -13.496], [6.628, 6.038, -13.495], [6.67, 1.828, -13.612], [-0.211, 3.241, -11.801], [5.946, -0.193, -11.662], [0.198, 0.543, -11.032], [6.129, 5.807, -10.169], [3.767, 8.545, -10.273], [2.027, 5.859, -10.398], [5.236, 3.285, -11.256], [4.417, 2.15, -8.589], [4.049, 6.404, -8.564], [8.255, 1.97, -8.747], [-0.022, 6.211, -8.686], [2.151, 2.879, -10.255], [0.06, -0.005, -7.293], [-0.04, 4.063, -7.372], [4.21, 8.436, -7.127], [4.116, 4.21, -7.241], [6.314, 0.001, -5.888], [6.224, 4.17, -5.93], [2.1, -0.001, -5.879], [2.021, 4.145, -5.942], [6.233, 6.233, -4.298], [6.233, 2.078, -4.298], [2.078, 6.233, -4.298], [2.078, 2.078, -4.298], [0.0, 6.233, -2.695], [0.0, 2.078, -2.695], [4.156, 6.233, -2.695], [4.156, 2.078, -2.695], [0.0, 0.0, -1.348], [0.0, 4.156, -1.348], [4.156, 8.311, -1.348], [4.156, 4.156, -1.348], [6.233, 0.0, 0.0], [6.233, 4.156, 0.0], [2.078, 0.0, 0.0], [2.078, 4.156, 0.0], [6.233, 6.233, 1.603], [6.233, 2.078, 1.603], [2.078, 6.233, 1.603], [2.078, 2.078, 1.603], [0.0, 6.233, 3.206], [0.0, 2.078, 3.206], [4.156, 6.233, 3.206], [4.156, 2.078, 3.206], [0.0, 0.0, 4.554], [0.0, 4.156, 4.554], [4.156, 8.311, 4.554], [4.156, 4.156, 4.554], [6.232, -0.012, 5.91], [6.232, 4.156, 5.91], [2.079, -0.012, 5.908], [2.079, 4.155, 5.908], [6.24, 2.072, 7.505], [2.076, 6.227, 7.51], [2.076, 2.072, 7.503], [6.241, 6.227, 7.512], [0.008, 6.221, 9.127], [4.161, 2.066, 9.112], [4.161, 6.221, 9.118], [0.008, 2.066, 9.12], [4.077, 4.142, 10.463], [8.232, 8.3, 10.462], [8.232, 4.142, 10.463], [4.077, 8.299, 10.462], [2.036, 4.142, 11.856], [2.037, 8.296, 11.855], [6.192, 8.297, 11.855], [6.192, 4.14, 11.855], [5.39, 6.211, 13.583], [1.235, 6.214, 13.586], [5.39, 2.058, 13.584], [1.234, 2.055, 13.584], [3.205, 8.287, 14.139], [3.204, 4.129, 14.139], [7.36, 8.286, 14.138], [7.362, 4.13, 14.139], [7.367, 2.053, 15.338], [3.209, 2.053, 15.339], [7.364, 6.208, 15.335], [3.215, 6.208, 15.336], [1.098, 4.135, 15.454], [5.253, 8.287, 15.449], [1.096, 8.292, 15.449], [5.254, 4.139, 15.448], [5.271, 2.055, 16.901], [1.114, 6.211, 16.902], [1.114, 2.056, 16.905], [5.27, 6.211, 16.91], [3.175, 4.135, 16.982], [3.174, 8.288, 16.982], [7.328, 8.288, 16.981], [7.329, 4.134, 16.983], [5.252, 4.13, 18.46], [5.252, 8.293, 18.465], [1.099, 4.142, 18.459], [1.095, 8.286, 18.452], [3.182, 6.213, 18.468], [3.194, 2.056, 18.456], [7.336, 6.214, 18.471], [7.327, 2.054, 18.466], [7.332, 4.134, 20.01], [7.325, 8.288, 20.014], [3.189, 4.134, 20.012], [3.178, 8.294, 20.007], [1.108, 2.058, 19.995], [1.103, 6.217, 20.01], [5.257, 2.056, 20.024], [5.262, 6.21, 20.016], [3.161, 2.074, 21.565], [3.178, 6.214, 21.542], [7.366, 2.064, 21.539], [7.344, 6.2, 21.567], [1.122, 4.12, 21.521], [1.093, 8.314, 21.532], [5.262, 4.131, 21.586], [5.226, 8.285, 21.571]]}, "structure_relaxed_in_r2scan": {"lattice_angstrom": [[8.311, 0.0, 0.0], [0.0, 8.311, 0.0], [-1.39, 4.306, 39.934]], "species": ["Sc", "Sc", "Sc", "Ga", "Ga", "Sc", "Ga", "Ga", "Ni", "Ni", "Ni", "Ni", "Ni", "Ni", "Ni", "Ni", "Ga", "As", "As", "Ga", "Sc", "Sc", "Sc", "Sc", "As", "As", "Sc", "In", "Sc", "In", "In", "As", "As", "As", "As", "In", "Al", "Al", "Al", "Al", "As", "As", "As", "As", "In", "In", "In", "In", "As", "As", "As", "As", "Al", "Al", "Al", "Al", "As", "As", "As", "As", "In", "In", "In", "In", "As", "As", "As", "As", "Al", "Al", "Al", "Al", "As", "As", "As", "As", "In", "In", "In", "In", "As", "As", "As", "As", "Al", "Al", "Al", "Al", "As", "As", "As", "As", "Sc", "Sc", "Sc", "Sc", "Ga", "Ga", "Ga", "Ga", "Ni", "Ni", "Ni", "Ni", "Ni", "Ni", "Ni", "Ni", "Ga", "Ga", "Ga", "Ga", "Sc", "Sc", "Sc", "Sc", "Ni", "Ni", "Ni", "Ni", "Ni", "Ni", "Ni", "Ni", "Ga", "Ga", "Ga", "Ga", "Sc", "Sc", "Sc", "Sc", "Ni", "Ni", "Ni", "Ni", "Ni", "Ni", "Ni", "Ni"], "cartesian_positions_angstrom": [[0.471, -0.2, -16.842], [0.411, 3.995, -16.844], [4.523, 3.988, -16.861], [2.485, 1.914, -16.836], [6.631, 1.901, -16.772], [4.561, -0.147, -16.799], [2.504, 6.072, -16.766], [6.649, 6.047, -16.813], [0.461, 1.869, -15.388], [2.456, 3.964, -15.221], [6.701, -0.26, -15.346], [2.506, -0.073, -15.154], [4.609, 6.115, -15.246], [6.573, 3.994, -15.345], [0.43, 6.04, -15.225], [4.412, 1.933, -15.211], [0.35, 3.945, -14.067], [0.441, -0.155, -13.864], [4.544, 4.041, -13.952], [4.589, -0.16, -13.934], [2.402, 1.969, -13.376], [2.479, 6.08, -13.527], [6.638, 6.048, -13.497], [6.664, 1.816, -13.61], [-0.211, 3.234, -11.817], [5.96, -0.241, -11.677], [0.187, 0.52, -11.008], [6.097, 5.78, -10.142], [3.787, 8.575, -10.329], [2.052, 5.853, -10.413], [5.203, 3.25, -11.209], [4.357, 2.12, -8.558], [4.03, 6.392, -8.548], [8.218, 2.0, -8.74], [-0.017, 6.244, -8.705], [2.135, 2.874, -10.202], [0.051, 0.018, -7.296], [-0.031, 4.095, -7.372], [4.198, 8.414, -7.112], [4.121, 4.208, -7.23], [6.311, -0.003, -5.877], [6.232, 4.17, -5.922], [2.081, 0.002, -5.871], [2.021, 4.152, -5.93], [6.233, 6.233, -4.298], [6.233, 2.078, -4.298], [2.078, 6.233, -4.298], [2.078, 2.078, -4.298], [0.0, 6.233, -2.695], [0.0, 2.078, -2.695], [4.156, 6.233, -2.695], [4.156, 2.078, -2.695], [0.0, 0.0, -1.348], [0.0, 4.156, -1.348], [4.156, 8.311, -1.348], [4.156, 4.156, -1.348], [6.233, 0.0, 0.0], [6.233, 4.156, 0.0], [2.078, 0.0, 0.0], [2.078, 4.156, 0.0], [6.233, 6.233, 1.603], [6.233, 2.078, 1.603], [2.078, 6.233, 1.603], [2.078, 2.078, 1.603], [0.0, 6.233, 3.206], [0.0, 2.078, 3.206], [4.156, 6.233, 3.206], [4.156, 2.078, 3.206], [0.0, 0.0, 4.554], [0.0, 4.156, 4.554], [4.156, 8.311, 4.554], [4.156, 4.156, 4.554], [6.235, -0.005, 5.906], [6.234, 4.152, 5.906], [2.079, -0.005, 5.906], [2.079, 4.152, 5.906], [6.25, 2.072, 7.502], [2.092, 6.228, 7.503], [2.093, 2.072, 7.502], [6.249, 6.228, 7.503], [0.016, 6.223, 9.105], [4.173, 2.067, 9.103], [4.172, 6.224, 9.104], [0.017, 2.068, 9.104], [4.101, 4.145, 10.454], [8.253, 8.3, 10.455], [8.256, 4.144, 10.455], [4.097, 8.301, 10.456], [2.062, 4.141, 11.843], [2.055, 8.296, 11.844], [6.213, 8.296, 11.846], [6.217, 4.139, 11.847], [5.373, 6.214, 13.59], [1.22, 6.215, 13.593], [5.375, 2.06, 13.589], [1.221, 2.061, 13.588], [3.186, 8.291, 14.152], [3.185, 4.139, 14.152], [7.343, 8.292, 14.155], [7.347, 4.137, 14.154], [7.364, 2.058, 15.352], [3.215, 2.057, 15.351], [7.362, 6.216, 15.352], [3.212, 6.216, 15.356], [1.084, 4.137, 15.438], [5.24, 8.292, 15.431], [1.08, 8.297, 15.44], [5.239, 4.134, 15.43], [5.264, 2.057, 16.909], [1.104, 6.214, 16.905], [1.105, 2.061, 16.907], [5.261, 6.212, 16.914], [3.166, 4.137, 16.986], [3.164, 8.293, 16.986], [7.314, 8.29, 16.994], [7.317, 4.135, 16.987], [5.238, 4.13, 18.489], [5.232, 8.289, 18.504], [1.08, 4.142, 18.463], [1.084, 8.29, 18.478], [3.181, 6.217, 18.47], [3.191, 2.058, 18.468], [7.314, 6.208, 18.491], [7.311, 2.06, 18.483], [7.337, 4.133, 20.038], [7.322, 8.286, 20.032], [3.188, 4.14, 20.032], [3.174, 8.297, 20.033], [1.107, 2.064, 20.005], [1.104, 6.212, 20.017], [5.253, 2.062, 20.053], [5.251, 6.205, 20.045], [3.156, 2.086, 21.598], [3.166, 6.206, 21.59], [7.367, 2.05, 21.567], [7.344, 6.196, 21.588], [1.14, 4.123, 21.531], [1.078, 8.314, 21.53], [5.272, 4.135, 21.616], [5.23, 8.287, 21.592]]}}, {"contact_face": "(100)", "contact_strains_percent": [-1.8, -1.8], "area_angstrom2": 86.3, "formula": "Al20As45Ga20In20Ni38Sc26", "electron_barrier_eV": 0.32, "hole_barrier_eV": 1.04, "interface_energy_J_per_m2": 0.04, "rough_electron_barriers_at_the_semiconductors_upper_and_lower_faces_from_the_field_in_its_middle_eV": [0.17, 0.47], "k_mesh": [4, 4, 1], "largest_force_eV_per_angstrom": 0.094, "relaxation_settled": true, "thickest_mixed_layer_angstrom": 1.3, "contact_atoms": 84, "contact_atoms_over_3.6_angstrom_from_the_semiconductors": 56, "structure_from_the_learned_potential": {"lattice_angstrom": [[4.156, 8.311, 0.0], [-8.311, 4.156, 0.0], [1.263, -3.179, 38.717]], "species": ["Ga", "Ga", "Sc", "Ga", "Ga", "Ga", "Sc", "Sc", "Sc", "Sc", "Ni", "Ni", "Ni", "Ni", "Ni", "Ni", "Ni", "Ni", "Sc", "As", "As", "As", "As", "As", "Sc", "Sc", "Sc", "Sc", "In", "In", "In", "In", "In", "As", "As", "As", "As", "As", "Al", "Al", "Al", "Al", "Al", "As", "As", "As", "As", "As", "In", "In", "In", "In", "In", "As", "As", "As", "As", "As", "Al", "Al", "Al", "Al", "Al", "As", "As", "As", "As", "As", "In", "In", "In", "In", "In", "As", "As", "As", "As", "As", "Al", "Al", "Al", "Al", "Al", "As", "As", "As", "As", "As", "In", "In", "In", "In", "In", "As", "As", "As", "As", "As", "Al", "Al", "Al", "Al", "Al", "As", "Sc", "As", "As", "As", "As", "Sc", "Sc", "Sc", "Sc", "Sc", "Ga", "Ga", "Ga", "Ga", "Ga", "Ni", "Ni", "Ni", "Ni", "Ni", "Ni", "Ni", "Ni", "Ni", "Ni", "Ga", "Sc", "Ga", "Sc", "Sc", "Sc", "Ga", "Ga", "Ga", "Sc", "Ni", "Ni", "Ni", "Ni", "Ni", "Ni", "Ni", "Ni", "Ni", "Ni", "Sc", "Ga", "Sc", "Ga", "Sc", "Ga", "Sc", "Ga", "Sc", "Ga", "Ni", "Ni", "Ni", "Ni", "Ni", "Ni", "Ni", "Ni", "Ni", "Ni"], "cartesian_positions_angstrom": [[-2.331, 8.938, -15.523], [0.198, 5.633, -15.395], [-0.244, 2.766, -15.395], [-5.722, 6.506, -15.358], [3.448, 8.179, -15.328], [-3.181, 3.257, -15.31], [0.459, 8.708, -15.357], [-2.907, 6.143, -15.291], [-5.105, 9.397, -15.256], [-6.125, 3.412, -15.045], [-0.985, 7.154, -13.893], [-1.386, 4.495, -13.833], [1.722, 6.946, -13.923], [-1.917, 1.54, -13.868], [1.333, 3.989, -13.702], [-7.286, 5.399, -13.732], [-4.721, 5.016, -13.537], [-4.662, 7.404, -13.238], [-2.481, 9.005, -12.704], [-2.765, 6.098, -12.537], [0.48, 8.587, -12.543], [-0.375, 2.79, -12.444], [-5.337, 9.541, -12.504], [-6.213, 3.624, -12.175], [-3.436, 3.08, -12.356], [3.498, 8.069, -12.28], [0.121, 5.75, -11.992], [-6.274, 6.313, -11.174], [-2.337, 7.103, -10.024], [-2.131, 10.049, -9.947], [-1.798, 3.381, -9.873], [1.858, 8.472, -9.829], [2.251, 4.855, -9.8], [-0.024, 6.291, -8.856], [0.3, 2.088, -8.758], [-4.479, 6.272, -8.788], [-4.073, 2.046, -8.598], [-4.218, 10.422, -8.434], [-4.124, 4.247, -7.314], [-4.188, 8.24, -7.216], [-0.0, 0.135, -7.231], [0.052, 4.121, -7.321], [-0.03, 8.288, -7.222], [-6.2, 4.154, -5.926], [-6.252, 8.328, -5.883], [2.067, 8.321, -5.905], [-2.044, 4.17, -5.96], [-2.099, 8.276, -5.898], [-2.078, 10.389, -4.298], [-6.233, 6.233, -4.298], [2.078, 6.233, -4.298], [-2.078, 2.078, -4.298], [-2.078, 6.233, -4.298], [-4.156, 2.078, -2.695], [-4.156, 6.233, -2.695], [-4.156, 10.389, -2.695], [0.0, 2.078, -2.695], [0.0, 6.233, -2.695], [-4.156, 4.156, -1.348], [-4.156, 8.311, -1.348], [0.0, 0.0, -1.348], [0.0, 4.156, -1.348], [0.0, 8.311, -1.348], [-6.233, 4.156, 0.0], [-6.233, 8.311, 0.0], [2.078, 8.311, 0.0], [-2.078, 4.156, 0.0], [-2.078, 8.311, 0.0], [-2.078, 10.389, 1.603], [-6.233, 6.233, 1.603], [2.078, 6.233, 1.603], [-2.078, 2.078, 1.603], [-2.078, 6.233, 1.603], [-4.156, 2.078, 3.206], [-4.156, 6.233, 3.206], [-4.156, 10.389, 3.206], [0.0, 2.078, 3.206], [0.0, 6.233, 3.206], [-4.156, 4.156, 4.554], [-4.156, 8.311, 4.554], [0.0, 0.0, 4.554], [0.0, 4.156, 4.554], [0.0, 8.311, 4.554], [-6.234, 4.168, 5.933], [-6.23, 8.286, 5.91], [2.086, 8.327, 5.937], [-2.087, 4.145, 5.923], [-2.08, 8.285, 5.888], [-2.022, 10.359, 7.453], [2.094, 6.213, 7.475], [-2.164, 6.226, 7.497], [-6.186, 6.244, 7.547], [-2.1, 2.094, 7.549], [-0.034, 6.372, 9.004], [-4.094, 10.119, 9.048], [0.023, 2.092, 9.142], [-4.194, 2.136, 9.16], [-4.158, 6.224, 9.261], [-4.088, 12.151, 10.298], [0.015, 4.421, 10.406], [0.021, 8.375, 10.469], [-4.218, 4.155, 10.588], [-4.14, 8.233, 10.704], [2.173, 8.198, 11.611], [-0.385, 1.96, 11.856], [-2.066, 4.095, 11.93], [-6.425, 4.374, 11.988], [1.924, 4.171, 11.997], [-1.876, 8.074, 12.031], [-1.27, 5.899, 13.84], [-4.406, 3.491, 13.888], [-3.587, 9.018, 13.972], [-6.678, 6.601, 14.077], [2.152, 8.312, 14.197], [1.784, 5.376, 14.328], [-7.306, 3.695, 14.335], [-0.75, 8.779, 14.359], [-1.462, 2.95, 14.347], [-3.989, 6.234, 14.576], [0.4, 6.962, 15.567], [-3.27, 1.829, 15.579], [-4.789, 10.736, 15.591], [-0.187, 1.256, 15.59], [-1.905, 10.423, 15.675], [0.13, 4.199, 15.689], [-2.752, 4.553, 15.752], [-5.201, 7.944, 15.781], [-5.625, 4.92, 15.795], [-2.339, 7.468, 15.802], [2.226, 8.324, 17.186], [1.801, 5.456, 17.237], [-6.905, 6.665, 17.217], [-0.638, 8.734, 17.239], [-1.496, 2.876, 17.252], [-7.377, 3.753, 17.254], [-3.566, 9.164, 17.24], [-1.108, 5.805, 17.271], [-4.42, 3.317, 17.277], [-4.004, 6.227, 17.393], [-5.715, 4.942, 18.789], [-5.275, 7.964, 18.764], [0.182, 4.144, 18.765], [0.608, 7.102, 18.796], [-2.329, 7.537, 18.79], [-1.952, 10.399, 18.739], [-4.854, 10.828, 18.786], [-0.26, 1.253, 18.797], [-3.147, 1.657, 18.766], [-2.74, 4.507, 18.812], [-3.598, 9.177, 20.341], [-7.321, 3.741, 20.355], [2.247, 8.34, 20.331], [-1.519, 2.893, 20.337], [-4.449, 3.291, 20.338], [-3.993, 6.266, 20.326], [-6.888, 6.648, 20.311], [1.808, 5.41, 20.347], [-1.078, 5.818, 20.282], [-0.686, 8.747, 20.274], [-5.23, 7.906, 21.937], [-4.85, 10.831, 21.884], [0.528, 7.176, 21.802], [-3.284, 1.577, 21.938], [-1.84, 10.225, 21.976], [-5.563, 5.045, 21.862], [-0.297, 1.306, 21.914], [0.128, 4.081, 21.855], [-2.784, 4.576, 21.753], [-2.303, 7.536, 21.813]]}, "structure_relaxed_in_r2scan": {"lattice_angstrom": [[4.156, 8.311, 0.0], [-8.311, 4.156, 0.0], [1.299, -3.198, 38.726]], "species": ["Ga", "Ga", "Sc", "Ga", "Ga", "Ga", "Sc", "Sc", "Sc", "Sc", "Ni", "Ni", "Ni", "Ni", "Ni", "Ni", "Ni", "Ni", "Sc", "As", "As", "As", "As", "As", "Sc", "Sc", "Sc", "Sc", "In", "In", "In", "In", "In", "As", "As", "As", "As", "As", "Al", "Al", "Al", "Al", "Al", "As", "As", "As", "As", "As", "In", "In", "In", "In", "In", "As", "As", "As", "As", "As", "Al", "Al", "Al", "Al", "Al", "As", "As", "As", "As", "As", "In", "In", "In", "In", "In", "As", "As", "As", "As", "As", "Al", "Al", "Al", "Al", "Al", "As", "As", "As", "As", "As", "In", "In", "In", "In", "In", "As", "As", "As", "As", "As", "Al", "Al", "Al", "Al", "Al", "As", "Sc", "As", "As", "As", "As", "Sc", "Sc", "Sc", "Sc", "Sc", "Ga", "Ga", "Ga", "Ga", "Ga", "Ni", "Ni", "Ni", "Ni", "Ni", "Ni", "Ni", "Ni", "Ni", "Ni", "Ga", "Sc", "Ga", "Sc", "Sc", "Sc", "Ga", "Ga", "Ga", "Sc", "Ni", "Ni", "Ni", "Ni", "Ni", "Ni", "Ni", "Ni", "Ni", "Ni", "Sc", "Ga", "Sc", "Ga", "Sc", "Ga", "Sc", "Ga", "Sc", "Ga", "Ni", "Ni", "Ni", "Ni", "Ni", "Ni", "Ni", "Ni", "Ni", "Ni"], "cartesian_positions_angstrom": [[-2.375, 8.951, -15.553], [0.173, 5.662, -15.432], [-0.255, 2.782, -15.396], [-5.739, 6.549, -15.372], [3.397, 8.205, -15.372], [-3.197, 3.278, -15.303], [0.418, 8.705, -15.354], [-2.909, 6.165, -15.307], [-5.141, 9.418, -15.277], [-6.188, 3.383, -15.02], [-0.962, 7.114, -13.818], [-1.362, 4.525, -13.835], [1.706, 6.925, -13.929], [-1.95, 1.525, -13.861], [1.334, 4.038, -13.714], [-7.268, 5.446, -13.732], [-4.666, 4.972, -13.672], [-4.684, 7.372, -13.225], [-2.482, 8.982, -12.745], [-2.761, 6.073, -12.532], [0.484, 8.578, -12.537], [-0.381, 2.793, -12.471], [-5.329, 9.522, -12.489], [-6.19, 3.636, -12.199], [-3.4, 3.114, -12.378], [3.521, 8.039, -12.359], [0.144, 5.716, -11.945], [-6.292, 6.342, -11.197], [-2.338, 7.089, -10.043], [-2.104, 10.068, -9.984], [-1.777, 3.363, -9.864], [1.872, 8.423, -9.856], [2.285, 4.829, -9.779], [-0.013, 6.282, -8.823], [0.314, 2.102, -8.713], [-4.457, 6.268, -8.756], [-4.074, 2.037, -8.57], [-4.191, 10.399, -8.425], [-4.14, 4.226, -7.311], [-4.176, 8.237, -7.2], [-0.005, 0.115, -7.245], [0.051, 4.118, -7.298], [-0.037, 8.294, -7.211], [-6.212, 4.155, -5.912], [-6.246, 8.332, -5.865], [2.065, 8.317, -5.894], [-2.052, 4.168, -5.942], [-2.096, 8.278, -5.872], [-2.078, 10.389, -4.298], [-6.233, 6.233, -4.298], [2.078, 6.233, -4.298], [-2.078, 2.078, -4.298], [-2.078, 6.233, -4.298], [-4.156, 2.078, -2.695], [-4.156, 6.233, -2.695], [-4.156, 10.389, -2.695], [0.0, 2.078, -2.695], [0.0, 6.233, -2.695], [-4.156, 4.156, -1.348], [-4.156, 8.311, -1.348], [0.0, 0.0, -1.348], [0.0, 4.156, -1.348], [0.0, 8.311, -1.348], [-6.233, 4.156, 0.0], [-6.233, 8.311, 0.0], [2.078, 8.311, 0.0], [-2.078, 4.156, 0.0], [-2.078, 8.311, 0.0], [-2.078, 10.389, 1.603], [-6.233, 6.233, 1.603], [2.078, 6.233, 1.603], [-2.078, 2.078, 1.603], [-2.078, 6.233, 1.603], [-4.156, 2.078, 3.206], [-4.156, 6.233, 3.206], [-4.156, 10.389, 3.206], [0.0, 2.078, 3.206], [0.0, 6.233, 3.206], [-4.156, 4.156, 4.554], [-4.156, 8.311, 4.554], [0.0, 0.0, 4.554], [0.0, 4.156, 4.554], [0.0, 8.311, 4.554], [-6.236, 4.172, 5.916], [-6.234, 8.29, 5.902], [2.085, 8.331, 5.927], [-2.084, 4.144, 5.912], [-2.08, 8.284, 5.876], [-2.039, 10.36, 7.453], [2.089, 6.218, 7.486], [-2.146, 6.226, 7.504], [-6.195, 6.243, 7.552], [-2.091, 2.096, 7.567], [-0.031, 6.361, 9.015], [-4.107, 10.136, 9.041], [0.026, 2.082, 9.149], [-4.204, 2.142, 9.132], [-4.157, 6.234, 9.22], [-4.085, 12.166, 10.303], [0.002, 4.394, 10.412], [0.011, 8.385, 10.468], [-4.235, 4.172, 10.553], [-4.154, 8.232, 10.689], [2.155, 8.184, 11.598], [-0.42, 1.936, 11.943], [-2.084, 4.089, 11.878], [-6.402, 4.378, 11.98], [1.93, 4.182, 11.984], [-1.901, 8.114, 11.998], [-1.343, 5.933, 13.76], [-4.391, 3.502, 13.873], [-3.584, 8.993, 13.969], [-6.612, 6.591, 14.067], [2.129, 8.269, 14.242], [1.792, 5.36, 14.347], [-7.284, 3.696, 14.345], [-0.744, 8.785, 14.408], [-1.471, 2.987, 14.394], [-3.978, 6.223, 14.526], [0.31, 6.89, 15.504], [-3.259, 1.851, 15.589], [-4.743, 10.71, 15.573], [-0.186, 1.278, 15.506], [-1.895, 10.434, 15.694], [0.14, 4.194, 15.692], [-2.743, 4.562, 15.787], [-5.186, 7.954, 15.792], [-5.614, 4.906, 15.805], [-2.341, 7.464, 15.816], [2.242, 8.334, 17.167], [1.806, 5.468, 17.22], [-6.9, 6.665, 17.199], [-0.632, 8.729, 17.237], [-1.47, 2.877, 17.256], [-7.383, 3.767, 17.245], [-3.562, 9.177, 17.236], [-1.109, 5.803, 17.272], [-4.418, 3.317, 17.268], [-4.007, 6.23, 17.387], [-5.708, 4.933, 18.795], [-5.266, 7.978, 18.774], [0.205, 4.153, 18.75], [0.631, 7.118, 18.788], [-2.333, 7.545, 18.778], [-1.954, 10.402, 18.709], [-4.857, 10.86, 18.788], [-0.258, 1.256, 18.827], [-3.13, 1.654, 18.724], [-2.75, 4.495, 18.812], [-3.584, 9.198, 20.337], [-7.325, 3.746, 20.358], [2.231, 8.365, 20.35], [-1.511, 2.893, 20.341], [-4.448, 3.253, 20.332], [-3.985, 6.27, 20.314], [-6.88, 6.658, 20.297], [1.816, 5.432, 20.347], [-1.075, 5.826, 20.252], [-0.681, 8.744, 20.27], [-5.227, 7.914, 21.914], [-4.856, 10.843, 21.887], [0.52, 7.169, 21.816], [-3.332, 1.552, 22.024], [-1.8, 10.203, 22.025], [-5.565, 5.039, 21.819], [-0.276, 1.304, 21.921], [0.132, 4.11, 21.822], [-2.783, 4.571, 21.732], [-2.305, 7.547, 21.805]]}}], "notes_on_the_results": {"notes": ["in cells 1 and 2 the two interfaces together are rich in the semiconductor's anions, as the search could choose among a face's endings and add atoms; a real contact with fewer to draw on could have another barrier", "in 1 of its 2 cells the two crystals have mixed, so the interface isn't abrupt: the barrier there is that of the mixed layer found, and not of the contact's own crystal and face, and the interface energy includes the heat of that reaction, as far as this thin cell and short search let it go", "the search could add or remove atoms at the chemical potentials given, as if from a reservoir, and the interface energy includes what that gained; had the two crystals been their only source, with pure elements left over or the alloy's proportions shifted, the same cells would give 1.10 J/m², or less if those elements reacted in turn", "along (001) this ordered alloy is a stack of pure planes, and the search tried only three of each face's four endings, so which parent compound's layer meets the contact, and a surplus of up to a plane, may come from that limit or from only a slight preference"]}, "run_times": ["structure search with the learned potential PET-MAD, 2 runs (140 to 169 atoms): 551 to 759 s each on 16 vCPUs (AMD EPYC, Intel Xeon).", "r²SCAN relaxation in our DFT code, 2 runs (140 to 169 atoms): 158 to 250 s each on 16 vCPUs (AMD EPYC, Intel Xeon).", "r²SCAN single point in our DFT code (140 atoms): 1,520 s on 16 vCPUs (AMD EPYC).", "r²SCAN single point in our DFT code (169 atoms): 333 s on 60 vCPUs (Intel Xeon)."]}